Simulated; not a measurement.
{"film": "amorphous In–Ga–Zn oxide (In:Ga:Zn = 2:1:2)", "defect": "one added H", "series": "Added H atoms in amorphous In–Ga–Zn oxide (In:Ga:Zn = 2:1:2), from site to site", "method": "Plane-wave PAW DFT in our DFT code, at the one k-point (¼, ¼, ¼) and at the film's own fixed lattice. r²SCAN found the structures, with the middle of a smooth cutoff at 330 eV in the searches and then at 540 eV. HSE06, DD-PBE0 and HISS are single points at those structures, at 510 eV. DD-PBE0 has 1/ε∞ = 0.265 of exact exchange, by the film's calculated ε∞, and HISS is a double range-separated hybrid. An even number of electrons was relaxed without spin, and then tested for a lower magnetic state in r²SCAN, but in the hybrids only at saddles with a narrow gap. \"HSE06, relaxed\" is no single point, but has each structure converged again in HSE06. At each charge DFT relaxed starting structures about the site, and for a full shell that stayed there a learned potential proposed more. The lowest form at the site was taken, which needn't be the lowest in the cell. Where hops were searched, it then settled, step by step, into any lower minimum that it reaches with its electrons kept, either over less than 0.2 eV or, if that minimum is no hop away, by a way no higher than its lowest hop. Values are for the settled form unless they say otherwise. H was searched throughout one sphere, of radius 3.5 Å about an O, so its forms lie at different places. At +1 it's a hydroxyl. At −1 it was searched as H⁻ on metal, and separately as a hydroxyl beside two electrons that metals trap within 4.2 Å of the H, and a level takes the lower of those in each method unless it says otherwise. That second search mostly began by drawing two metals together as the O between them made way. It had no learned potential, hops or settling, so how fast its form arises is unknown, and charge 0 wasn't started from it. A formation energy has the Fermi level at the conduction edge, counts O from ½O₂ and H from ½H₂ at rest, and has Kumagai and Oba's correction for a charge's images. A level (q/q′) is the Fermi level at which those charges tie. Levels are counted from the same method's conduction edge in the perfect cell, with its atoms at rest, so a negative one is in the gap and a positive one in the band. That edge is at Γ, from a 2×2×2 mesh. Electrons that spread over more than a quarter of the atoms are the band's, and give no value. Atoms' shares and charges, lengths and harmonic wavenumbers are r²SCAN's. A free energy adds the ideal gas and three modes for each atom that comes or goes, and no other change in the film's vibrations or edges. To see whether the glass itself had relaxed, each full shell's form was undone, with any missing O put back in the best of up to 25 holes. A form one hop away wasn't, and may include such a gain. It's the end of one of the lowest few hops, and others may end lower. In, Ga and Zn count as bonded to O within 2.65, 2.35 and 2.5 Å, and to H within 2.45, 2.2 and 2.25. A bond to O is broken or made if it passes that by 0.15 Å on both sides. Coordinates are in Å from the O, the vacant site, the H or the middle of two H.", "film's_making": "The film is modelled by 7 cubic, periodic and stoichiometric cells of 161 atoms, with no surface and no hydrogen of their own. A learned potential cooled each from a melt, at 10 K/ps from 1,900 to 700 K, at no pressure. 1 more of this film's cells was dropped for beginning to crystallise. r²SCAN relaxed the cells to zero pressure, though a cube keeps a shear stress of about 1 GPa, and aged them: it put a vacancy (neutral, and +2) or a proton at each O, or a hydride beside each metal atom, relaxed, undid that and relaxed again, and kept any form that was over 0.04 eV lower with no O–O or metal–metal bond. A wider search can still find lower ones. A sputtered or ALD film isn't made so, and its structure may differ.", "known_errors": "At 34 sites r²SCAN's search was repeated with twice the effort and another seed. Of their 60 forms, 49 kept their energy within 0.05 eV. Seven came out lower, by up to 0.4 eV (about 30% of r²SCAN's gap), and four higher, by up to 0.75. Forms in five compositions were relaxed again in cells eight times as large, in r²SCAN at the lower cutoff and with no new search. Some bare vacancies then gave their electrons to the band, and fell by 0.4 to 1.5 eV (30% of r²SCAN's gap or more), so the small cell can hold forms that a film wouldn't. They were all three neutral ones whose filled level lay within 0.3 eV of the conduction edge, three of 13 from there to 0.7, and seven of nine at +1 within 0.6, but none of 13 deeper forms. With electrons kept at the defect, 39 levels moved by 0.05 eV (root mean square; 4% of that gap), and 81 formation energies by 0.06, but 20 others, in which more than five atoms move over 0.5 Å, by 0.18 (15%). At the same structures, 16 r²SCAN levels differed in VASP by 0.04 eV, and 40 formation energies by 0.07 (root mean squares; 3 and 5% of the gap). From each method's conduction edge, 29 levels lay on average 0.57 eV higher in r²SCAN than in the RPA with G₀W₀'s edge, and 0.40 higher in HSE06 (19 and 14% of G₀W₀'s gap). DD-PBE0's and HISS's differed from the RPA's by 2 and 5% of it (root mean squares), though their gaps are 17% wider. Those tests were made before the hydroxyl was searched at −1. With about twice the starts its energy stayed within 0.05 eV at 17 of 24 sites, fell at six, by up to 0.3 eV (about 25% of r²SCAN's gap), and rose at one, by 0.4. A site then also starts from the whole cell's other minima, which lowered about one in eight, by a median of 0.3 eV and up to 1.2. Others may be missed by as much. In cells eight times as large, 20 forms with two electrons trapped beside one H were relaxed again too. Five of the nine whose filled level lay over r²SCAN's conduction edge or within 0.3 eV of it gave them to the band, but none of 11 deeper ones. With their electrons kept, their levels moved by 0.05 eV (root mean square; 3% of r²SCAN's gap). With the hydroxyl, 13 r²SCAN levels differed in VASP by 0.02 eV (2% of the gap), and 11 lay on average 0.57 eV over the RPA's, HSE06's 0.36 over, DD-PBE0's 0.04 under and HISS's 0.06 over (19, 12, 1 and 2% of G₀W₀'s gap). The correction for images puts its whole charge at the H, which by a model of two point charges lowers its level by about 0.02 eV.", "lab_check": "We found no measured thermodynamic level or formation energy of this defect in an amorphous film, so those and their trends with composition are unchecked. r²SCAN and HSE06 make H a shallow donor in crystalline ZnO, In₂O₃ and β-Ga₂O₃, as H or muonium is observed to be, while DD-PBE0 and HISS put its (+1/−1) level 0.3 eV under β-Ga₂O₃'s conduction edge. In dense amorphous InGaZnO₄ each method makes the lowest H⁺ stabler than the lowest H⁻ up to the conduction edge, in all eight cells, and in HSE06 no neutral atom was stable at any of 58 sites, as measured carriers and muons imply. A hydroxyl beside two trapped electrons, which was searched after that check, is stabler than the cell's lowest H⁺ at the edge in one of them in DD-PBE0 and HISS, and in none in r²SCAN or HSE06. With no bar set, H⁻'s filled level there (at the 50 or so sites where it stood out from the valence band) was on average 27% shallower in HSE06 than a measured state that grows with H but may be OH's, and 3 to 6% deeper in HISS and DD-PBE0. Five of hydrogen's harmonic wavenumbers in crystalline ZnO and In₂O₃ were 5.3% from measured ones in r²SCAN (root mean square, with the stretches' anharmonicity taken out), which just misses our bar of 5%. HSE06's gap of amorphous InGaZnO₄ is 21% under measured ones, and DD-PBE0's and HISS's are 8 to 9% over.", "cell": {"atoms": "In28 Ga14 Zn28 O91", "side_Å": 12.72, "film's_density_g/cm³": 6.03}, "site": "cell 4, site 146, an O that was chosen at random, apart from its cell's others", "cell's_gap_eV": {"r²SCAN": 1.25, "HSE06": 2.37, "DD-PBE0": 3.21, "HISS": 3.31, "HSE06, relaxed": 2.43}, "calculated_static_permittivity_in_the_correction": 13.2, "charges": [{"charge": "+1", "starting_structures": "57, of which 6 went to another place or bonding", "hydrogen_is": "a hydroxyl", "hydrogen": [{"nearest_O_Å": 0.976, "next_O_Å": 2.31, "between_those_O_Å": 3.16, "nearest_O's_metals": "Zn at 2.03 Å (5 O), Zn at 2.10 Å (4 O), In at 2.23 Å (5 O)", "Bader_charge_e": 0.6}], "from_the_chosen_site_Å": 3.27, "film's_change": {"furthest_move": "Zn by 0.66 Å", "move_over_0.5_Å": "1 Zn", "bonds_broken": "1 In–O and 1 Zn–O"}, "atoms_within_3.5_Å_xyz": "H 0.00 0.00 0.00; O -0.20 -0.94 0.16; O -0.84 2.03 -0.73; Zn -2.22 -1.02 -0.40; Zn 0.87 -2.21 -1.01; In 0.37 -1.66 2.19; O 2.20 1.72 0.09; Zn -2.11 1.85 0.66; O -2.78 0.07 1.17; Zn 2.61 0.58 -1.46; O -2.31 -0.28 -2.19; Zn 2.27 1.13 1.95; O 2.68 -1.31 -1.15; O 2.36 -0.80 2.04; In -0.50 -0.16 -3.22; O 1.41 0.66 -2.93; In 0.80 3.29 -0.32", "H's_wavenumbers_cm⁻¹": [3574, 890, 774], "formation_energy_eV": {"r²SCAN": -0.86, "HSE06": -0.69, "DD-PBE0": -0.34, "HISS": -0.33, "HSE06, relaxed": -0.62}, "of_which_the_images'_correction_in_r²SCAN_eV": 0.12, "to_add_for_a_free_energy_eV": {"for its H, against 0.05 bar of H₂": {"100 °C": 0.44}}}, {"charge": "0", "searched_without": "any start from the hydroxyl beside trapped electrons, which with one electron may be a form too, and the lowest", "starting_structures": "2, of which 2 gave electrons to the conduction band", "no_form": "r²SCAN found none here, and the hybrids weren't tried."}, {"charge": "−1", "searched_as": "H⁻ on metal", "starting_structures": "45, of which 6 went to another place or bonding and 8 gave electrons to the conduction band", "hydrogen_is": "H on metal", "hydrogen": [{"nearest_O_Å": 2.408, "its_metals": "Zn at 1.59 Å (3 O), Zn at 1.75 Å (4 O)", "Bader_charge_e": -0.41}], "from_the_chosen_site_Å": 3.0, "film's_change": {"furthest_move": "O by 1.47 Å", "move_over_0.5_Å": "2 O, 1 Zn and 1 In", "bonds_broken": "2 In–O and 2 Zn–O", "bonds_made": "2 In–O and 1 Zn–O"}, "atoms_within_3.5_Å_xyz": "H 0.00 0.00 0.00; Zn -0.65 0.52 -1.35; Zn 1.50 -0.85 0.29; O 0.13 -2.28 0.76; O 2.31 1.05 0.23; O -1.81 2.01 -0.55; Ga 1.33 1.90 1.53; O 0.48 1.91 -2.22; O -2.42 0.11 1.82; O -1.49 -0.66 -2.65; O 1.89 -2.31 -1.06; O 0.70 0.92 2.99; Zn 2.29 1.43 -1.85; Ga -2.68 1.73 1.02; Ga 0.22 -3.31 -0.90; Zn -1.19 0.01 3.26", "H's_wavenumbers_cm⁻¹": [1769, 824, 596], "highest_filled_Kohn–Sham_level_with_over_8%_on_H,_where_near_or_over_the_valence_edge_eV": {"r²SCAN": -1.01, "HSE06": -1.99, "DD-PBE0": -2.81, "HISS": -2.79, "HSE06, relaxed": -2.04}, "formation_energy_eV": {"r²SCAN": 1.37, "HSE06": 1.28, "DD-PBE0": 0.91, "HISS": 0.93, "HSE06, relaxed": 1.28}, "of_which_the_images'_correction_in_r²SCAN_eV": 0.07, "to_add_for_a_free_energy_eV": {"for its H, against 0.05 bar of H₂": {"100 °C": 0.31}}}, {"charge": "−1", "searched_as": "a hydroxyl beside two trapped electrons", "starting_structures": "96, of which 61 gave electrons to the conduction band, 7 went to another place or bonding and 2 trapped their charge elsewhere in the film", "hydrogen_is": "a hydroxyl", "hydrogen": [{"nearest_O_Å": 0.971, "next_O_Å": 2.15, "between_those_O_Å": 3.03, "nearest_O's_metals": "Ga at 2.02 Å (5 O), Ga at 2.02 Å (5 O), Zn at 2.29 Å (5 O)", "Bader_charge_e": 0.59}], "trapped_electrons": {"of_the_highest_filled_level": "In with 4 O has 22% (and gains 0.67 e), Zn with 3 O has 15% (and gains 0.34 e)", "closest_of_those_metals": "In–Zn at 2.81 Å, against 3.58 in the perfect film"}, "from_the_chosen_site_Å": 2.64, "film's_change": {"furthest_move": "O by 1.53 Å", "move_over_0.5_Å": "3 O and 1 Zn", "bonds_broken": "1 In–O and 1 Zn–O", "bonds_made": "1 Ga–O and 1 Zn–O"}, "atoms_within_3.5_Å_xyz": "H 0.00 0.00 0.00; O -0.11 -0.96 0.01; O 1.27 1.71 -0.36; Ga 0.51 -1.61 1.81; Ga 0.57 -1.95 -1.62; O -1.95 1.36 1.21; Zn 0.07 1.87 -1.91; O 2.08 -0.64 1.56; Zn 2.66 0.35 -0.04; O 2.22 -0.92 -1.55; Zn -1.96 -2.32 -0.03; O -0.61 -0.63 2.99; Zn -0.80 1.27 2.74; O -1.19 -2.48 -1.78; O -0.94 0.64 -3.12; O -0.69 -3.08 1.40", "H's_wavenumbers_cm⁻¹": [3631, 968, 607], "trapped_electrons'_Kohn–Sham_level_eV": {"r²SCAN": -0.04, "HSE06": -0.53, "DD-PBE0": -1.26, "HISS": -0.92, "HSE06, relaxed": -0.65}, "formation_energy_eV": {"r²SCAN": 0.59, "HSE06": 0.49, "DD-PBE0": 0.16, "HISS": 0.42, "HSE06, relaxed": 0.5}, "of_which_the_images'_correction_in_r²SCAN_eV": 0.08, "to_add_for_a_free_energy_eV": {"for its H, against 0.05 bar of H₂": {"100 °C": 0.44}}, "relaxed_at_+1,_in_r²SCAN_at_the_lower_cutoff": {"over_the_form_given_at_+1_eV": 0.42, "film's_furthest_atom_from_its_first_place_Å": 1.45}}], "level_(+1/−1)_from_the_conduction_edge_eV": {"r²SCAN": 0.73, "HSE06": 0.59, "DD-PBE0": 0.25, "HISS": 0.38, "HSE06, relaxed": 0.56}, "that_level_with_each_form_at_−1_eV": {"searched as H⁻ on metal": {"r²SCAN": 1.12, "HSE06": 0.98, "DD-PBE0": 0.62, "HISS": 0.63, "HSE06, relaxed": 0.95}, "searched as a hydroxyl beside two trapped electrons": {"r²SCAN": 0.73, "HSE06": 0.59, "DD-PBE0": 0.25, "HISS": 0.38, "HSE06, relaxed": 0.56}}, "stable_charge_at_the_conduction_edge,_before_any_hop": {"r²SCAN": "+1", "HSE06": "+1", "DD-PBE0": "+1", "HISS": "+1", "HSE06, relaxed": "+1"}, "those_methods_agree_on_it": true, "notes": ["HSE06's relaxation of the perfect film moved an atom by 0.7 Å, so its formation energies may include a change of the film's own.", "In the second form at −1, in r²SCAN, the highest filled level lies over the conduction edge or within 0.3 eV of it, so in a larger cell the band may take its electrons.", "In the second form at −1, the film doesn't go back once the defect is undone, but in r²SCAN stays 0.64 eV over where it began."], "note_on_the_runs": "A run of rough relaxations has up to four, with the time of all and the steps of the longest.", "run_times": ["rough r²SCAN relaxations of a search, in our DFT code, 32 runs (161 to 162 atoms): 46 to 607 s each on 8 vCPUs (AMD EPYC).", "relaxations with a learned potential, and not DFT, 2 runs (162 atoms): 6 s each on one shared H100.", "r²SCAN relaxation and single point, in our DFT code, 6 runs (161 to 162 atoms): 166 to 277 s each on 8 vCPUs (AMD EPYC, Intel Xeon).", "single points in HSE06, DD-PBE0, HISS, with the search for lower states, in our DFT code, 3 runs (161 to 162 atoms): 37 to 55 s each on one H200.", "HSE06 relaxation and single point, in our DFT code, 3 runs (161 to 162 atoms): 23 to 30 s each on one H200.", "r²SCAN force constants by finite differences, in our DFT code, 3 runs (162 atoms): 241 to 396 s each on 8 vCPUs (AMD EPYC).", "the molecule H₂ in each method, in our DFT code (2 atoms): 104 s on one H200.", "rough r²SCAN relaxations of a search, in our DFT code, 26 runs (161 to 162 atoms): 364 to 2,105 s each on 4 vCPUs (AMD EPYC, Intel Xeon).", "single points in HSE06, DD-PBE0, HISS, with the search for lower states, in our DFT code (162 atoms): 64 s on one H100.", "HSE06 relaxation and single point, in our DFT code (162 atoms): 24 s on one H100.", "r²SCAN relaxation and single point, in our DFT code (161 atoms): 18 s on one H200.", "single points in r²SCAN, HSE06, DD-PBE0, HISS, with the search for lower states, in our DFT code (161 atoms): 116 s on one H200.", "single points in HSE06, with the search for lower states, in our DFT code (161 atoms): 42 s on one H200."]}